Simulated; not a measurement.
{"formula": "YMoO3", "space_group": "Pnma", "property": "relaxed structure and formation energy", "method": {"name": "r²SCAN+U (U = 2.7 eV on Mo)", "program": "our DFT code", "known_error": "On oxides and halides with a U in our tests, it missed measured formation enthalpies by 0.03 eV per atom and volumes by 1% on average. Its competing phases and elements may have used any of our builds. Put on one zero, their energies agreed within 0.13 meV per atom in nine of ten, but about one magnetic run in fifty ended in another state."}, "notes": ["A learned potential took the relaxation's first steps, and DFT finished it. No distortion of lower symmetry was looked for, except any that an order of spins or orbitals brings, so the crystal may be unstable against one.", "The hull is built from a list of measured and predicted phases of these elements, in the same method. Most of those were relaxed by a learned potential and then loosely by DFT, which in a few left the potential's cell as it was.", "The energies of the metals with a U, and of O₂, F₂ and Cl₂, each have a shift that is fitted to measured formation enthalpies.", "A label such as O1 counts that element's sites, in the structure's order.", "The formation energy is relative to hcp Y (ferromagnetic in r²SCAN, unlike the real metal; the moments lower that metal by about 40 meV per Y atom), Mo's fitted energy and O₂'s fitted energy.", "In r²SCAN+U, our DFT code puts Mo₂O₃, of which our lists have no measured sample, 0.2 eV per Mo below a mixture of Mo and MoO₂, with the metal at its fitted energy. VASP, whose U acts on other orbitals, puts it 0.1 eV above. So the energy of a reaction in which trivalent Mo changes its valence is unsure by a few tenths of an eV per Mo, which can bear on the energy above the hull. The U also works against Mo–Mo bonds, and removes the pairs of MoO₂'s measured structure.", "The gap in r²SCAN+U may be too narrow, but a U on Mo or W can also open a gap in a crystal that is really a metal.", "r²SCAN+U can choose the wrong magnetic order, or give one to a crystal that really has none."], "caution": "Some of these results are doubtful; see the notes after them.", "values": {"formation_energy_eV_per_atom": -2.965, "energy_above_hull_meV_per_atom": 0, "band_gap_eV": 3.16, "gap_is_direct": true, "least_direct_gap_eV": 3.16, "density_g_per_cm3": 6.25, "volume_Å3_per_atom": 12.37, "magnetic_order": "antiferromagnetic", "kind_of_order_is_decided_in_this_method": true, "net_moment_μB_per_formula_unit": 0.0, "dimensions_of_bonding": 3, "is_polar": false, "nearest_neighbours_Å": {"Mo–O": 2.11, "Y–O": 2.22}, "neighbours": {"Y": "8 O at 2.22 to 2.82 Å [1 more O at 3.43 Å]", "Mo": "6 O (2 at 2.11, 2 at 2.12 and 2 at 2.13 Å) [MoO₆ octahedron, angles 85 to 95°]", "O1": "2 Mo at 2.13 Å and 2 Y at 2.22 and 2.30 Å", "O2": "2 Mo at 2.11 and 2.12 Å and 3 Y (1 at 2.26, 1 at 2.57 and 1 at 2.82 Å)"}, "shortest_distances_of_other_pairs_Å": {"Y–Mo": 3.19, "Y–Y": 3.82, "Mo–Mo": 3.93}, "lowest_mixture_of_other_formulas": [{"formula": "Mo2O3", "space_group": "R-3c", "share_of_atoms": 0.5, "formation_energy_eV_per_atom": -1.926, "structure_is_by_analogy": true}, {"formula": "Y2O3", "space_group": "Ia-3", "share_of_atoms": 0.5, "formation_energy_eV_per_atom": -3.96, "structure_is_from": "the Materials Project"}], "energy_above_that_mixture_meV_per_atom": -22}, "structure": {"cell": {"a": 5.802, "b": 7.851, "c": 5.432}, "sites": [["Y", "4c", 0.0679, 0.25, 0.4791], ["Mo", "4a", 0, 0, 0], ["O", "4c", 0.4348, 0.25, 0.6371], ["O", "8d", 0.1915, 0.5669, 0.6839]], "relaxed_in": "r²SCAN+U (U = 2.7 eV on Mo)", "before_relaxation": {"source": "a calculated one from the Alexandria database", "space_group": "Pnma", "cell": {"a": 5.852, "b": 8.051, "c": 5.511}, "sites": [["Y", "4c", 0.066, 0.25, 0.4774], ["Mo", "4a", 0, 0, 0], ["O", "4c", 0.4343, 0.25, 0.6389], ["O", "8d", 0.1914, 0.5721, 0.6852]]}}, "notes_on_the_results": {"notes": ["Through its 8 O, Y shares faces with 2 Mo, edges with 4 Y and 4 Mo, and corners with 6 Y and 2 Mo. Through its 6 O, Mo shares faces with 2 Y, edges with 4 Y, and corners with 2 Y and 6 Mo (Mo–O–Mo 134 to 140°).", "Learned potentials relaxed some other structures of this formula and put them higher, and DFT didn't calculate them, so one may still be lower.", "Occupations of the d shells' natural orbitals, out of 1 for each spin, with U = 2.7 eV on Mo: Mo, majority 0.98, 0.97, 0.96, 0.29 × 2 and minority 0.27, 0.26, 0.14, 0.12, 0.10.", "The band gap is direct, at the zone-boundary point k = (0, 0.5, 0.5). Here k is in the reciprocal axes of the conventional cell."]}, "run_times": {"relaxation_and_ground_state": ["The learned potential PET-MAD, first guess at the structure, which DFT may not use (20 atoms): 12 s on 4 vCPUs (Intel Xeon).", "Our DFT code, r²SCAN+U single point, 15 runs: from 10 s (20 atoms, 54 k-points, spin-polarised, light settings) to 56 s (40 atoms, 18 k-points, spin-polarised, light settings) on 4 vCPUs, summing to 6.1 min.", "Our DFT code, r²SCAN+U single point, 11 runs (spin-polarised, light settings): from 9 s (20 atoms, 36 k-points) to 23 s (40 atoms, 24 k-points) on 16 vCPUs (AMD EPYC), summing to 3.2 min.", "Our DFT code, r²SCAN+U relaxation, 2 runs (20 atoms, spin-polarised): 28 s (36 k-points, 5 steps) and 36 s (54 k-points, 6 steps) on 4 vCPUs (Intel Xeon).", "Our DFT code, r²SCAN+U single point with band energies, 2 runs (20 atoms, 160 k-points, spin-polarised): 27 s (bands at 33 k-points) and 2.3 min (bands at 91 k-points) on 4 vCPUs.", "Together these used 92 vCPU-minutes."]}}